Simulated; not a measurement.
{"formula": "BeZnSn2As4", "space_group": "I-4", "property": "point defect", "of": {"defect": "Zn on Be's site"}, "method": {"name": "r²SCAN supercell at one k-point, searched from several starting structures in PBEsol, corrected for its size, and set against HSE06's band edges", "program": "VASP 6.6.1, with our DFT code for the band edges and the permittivity, and pydefect 0.10.1 for the correction", "known_error": "This sort of defect wasn't checked systematically, but donors' levels deeper than 0.1 eV were 0.4 eV from measured ones on average, and anion vacancies' 0.6 eV; formation energies were 0.5 eV off for Schottky and Frenkel pairs, nearly all in halides, and a like calculation of neutral oxygen vacancies was 0.8 eV off."}, "notes": ["Charges from +2 to −2 were calculated, in a supercell of 48 atoms whose images lie 10.7 Å apart. There, at one mean-value k-point, away from Γ, VASP relaxed 13 defect structures with PBEsol, and then, with r²SCAN, the best at each charge that the defect held. A relaxation stops, often at its first step in the second functional, once it is predicted to gain under 4 meV more in the first or 8 meV in the second, and that gain is counted. One that runs out of steps may have up to 50 meV left. The size correction (after Kumagai and Oba) uses a static permittivity of 14.3 to 14.4 by axis.", "The remaining notes are on the crystal's structure and ground state.", "With spin–orbit coupling a gap in r²SCAN is usually too narrow, so it needn't be nearer the real one than the gap without."], "caution": "Some of these results are doubtful; see the notes after them.", "values": {"host_band_gap_eV": 1.15, "stable_charges": [0], "transition_levels": [], "formation_energy_with_fermi_level_at_valence_band_top_eV": {"+1": 0.57, "0": 0.08}, "formation_energy_with_fermi_level_in_mid_gap_eV": 0.08, "growth_for_these_energies": {"favours_the_defect": "most", "chemical_potentials_from_elements_at_0_K_eV": {"Zn": -0.88, "Be": -0.85}, "in_equilibrium_with": ["the phases into which the crystal would decompose, in its place", "solid BeSnAs₂ from the Materials Project", "solid ZnSnAs₂ from the Materials Project"]}}, "structure": {"cell": {"a": 5.73, "c": 11.554}, "sites": [["Be", "2a", 0, 0, 0], ["Zn", "2c", 0, 0.5, 0.25], ["Sn", "2b", 0, 0, 0.5], ["Sn", "2d", 0, 0.5, 0.75], ["As", "8g", 0.2119, 0.2362, 0.1197]], "relaxed_in": "r²SCAN", "starting_structure": "a calculated one from the Open Quantum Materials Database"}, "ground_state": {"method": "r²SCAN", "program": "our DFT code", "energy_above_hull_meV_per_atom": 5, "magnetic_order": "none"}, "notes_on_the_results": {"notes": ["Aligned by the mean electrostatic potential, HSE06's valence-band top lies 0.19 eV below r²SCAN's, and its conduction-band bottom 0.17 eV above r²SCAN's, whose gap is 0.79 eV with the supercell's settings. These values leave out spin–orbit coupling, which narrows the ground state's gap by 0.11 eV. Unless it is said below, a deep level stays put while those edges move, so its depth changes by that edge's shift.", "The defect is neutral at every Fermi level, with no level in the gap. No positive state was found to be stable in the gap (though the crossing (+1/0) lies only 0.49 eV inside the valence band).", "At a charge of 0, it has 4 As at 2.44 Å, where Be had 4 As at 2.28 Å.", "These energies put the crystal 5 meV per atom above its competing phases of other formulas, which is within the functional's error, so it is taken as level with them, which narrows the chemical potentials' range or fixes them.", "At a charge of +1, where it isn't stable, the last carriers may be the band's own, which only so small a cell holds near the defect. An electron that might trap itself beside it wasn't sought. Only the nearest neighbours are listed, so longer bonds may be left out.", "The remaining notes are on the crystal's structure and ground state.", "At its size, the gap in r²SCAN is typically 20 to 40% too narrow, by our tests, and can be under half the real one."]}, "run_times": {"this_property": ["Our DFT code, r²SCAN single point (8 atoms, 4×4×4 k-mesh): 10 s on 4 vCPUs (Intel Xeon Platinum 8488C).", "Our DFT code, HSE06 single point with band energies (8 atoms, 75 k-points, bands at 2 k-points): 56 s on 16 vCPUs (AMD EPYC).", "Our DFT code, r²SCAN single point with band energies (8 atoms, 5×5×5 k-mesh, bands at 4 k-points): 11 s on 4 vCPUs (Intel Xeon Platinum 8488C).", "Our DFT code, r²SCAN DFPT Γ-point phonons, permittivity and Born charges with their ground state (8 atoms, 200 k-points, further k-points of its own for the field's response): 5.3 min on 4 vCPUs (Intel Xeon 6975P-C).", "pydefect, finite-size charge corrections, 12 runs: 2 to 3 s each on 4 vCPUs, summing to 28 s.", "Its runs, timed or not, include those on the perfect crystal, and any on an element, but not those behind its hull of competing phases."]}}